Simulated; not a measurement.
{"formula": "SrNiCr2O8", "space_group": "R-3", "property": "magnetic ground state among collinear orders", "method": {"name": "r²SCAN+U (U = 2.4 eV on Ni and 1 eV on Cr)", "program": "dft", "known_error": "On oxides and halides with a U in our tests, it told rightly whether a magnet has a net moment or is an antiferromagnet in 158 of 184, missed measured ordered moments by 0.3 μB on average, and gave an order to 10 of 11 that really have none. Its competing phases and elements may have used any of our builds. Put on one zero, their energies agreed within 0.13 meV per atom in nine of ten, but about one magnetic run in fifty ended in another state."}, "notes": ["The moments are spins alone, and a site's is that within a sphere whose radius is about 0.4 of its atom's shortest bond.", "In our tests on oxides of divalent Mn or Ni, the gap in r²SCAN with a U was mostly too narrow, by up to 1.8 eV."], "caution": "Some of these results are doubtful; see the notes after them.", "values": {"magnetic_order": "ferromagnetic", "kind_of_order_is_decided_in_this_method": false, "net_moment_μB_per_formula_unit": 2.0, "magnetisation_T": 0.16, "site_moments_μB": {"Ni": 1.68, "Cr": 0.04}, "list_of_orders": [{"order": "spins opposed in none of the Ni–Ni pairs at 4.92 Å and all at 7.60 Å", "energy_meV_per_magnetic_atom": 0.0}, {"order": "parallel spins", "energy_meV_per_magnetic_atom": 0}, {"order": "spins opposed in 2/3 of the Ni–Ni pairs at 4.92 Å and 1/3 at 7.60 Å", "energy_meV_per_magnetic_atom": 1.8}, {"order": "spins opposed in 2/3 of the Ni–Ni pairs at 4.92 Å and 2/3 at 7.60 Å", "energy_meV_per_magnetic_atom": 1.8}]}, "structure": {"cell": {"a": 4.917, "c": 21.141}, "sites": [["Sr", "3a", 0, 0, 0], ["Ni", "3b", 0, 0, 0.5], ["Cr", "6c", 0, 0, 0.2458], ["O", "6c", 0, 0, 0.3233], ["O", "18f", 0.0095, 0.3504, 0.8903]], "relaxed_in": "r²SCAN+U (U = 2.4 eV on Ni and 1 eV on Cr)", "starting_structure": "a calculated one from the Alexandria database"}, "ground_state": {"method": "r²SCAN+U", "program": "dft", "energy_above_hull_meV_per_atom": 57}, "notes_on_the_results": {"notes": ["By their coarse meshes of k-points, the list's energies can be several meV off.", "The magnetic order is undecided, since the lowest states are too close to rank with confidence. One of them has opposed spins and no net moment, and the values are for another.", "This is the lowest state found from six collinear starts. The list's distances and energies, per Ni, are from rougher runs with fewer k-points, on the structure relaxed from parallel spins. With the full k-points, and relaxed only where that promised a gain, the best other state lies within 0.1 meV per Ni of it. The list leaves out further states, from +1.8 up."]}}